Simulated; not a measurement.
{"formula": "Ti6MoPd", "space_group": "I4/mmm", "property": "plasma frequency and Fermi velocity", "method": {"name": "r²SCAN", "program": "The DFT code and BoltzTraP2 26.3.1", "known_error": "In our tests on 28 metals, its plasma frequencies missed the measured ones by 13% in the median and were mostly too high, most of all in the magnets Fe and FeSn, at 1.7 and 2.6 times the measured."}, "notes": ["BoltzTraP2 interpolated the bands from 387 irreducible k-points. The sums over the Fermi surface are at 300 K, without spin–orbit coupling. The plasma frequency is Drude's, unscreened. All electrons are taken to have one mean free path λ, which isn't calculated. Correlations that make electrons heavier are left out.", "These are the figures of the magnetic order that is given, and can change much with that order.", "The remaining notes are on the crystal's structure and ground state.", "r²SCAN can give a metal moments that are too large, or that the real one lacks, and can choose the wrong order."], "structure": {"cell": {"a": 4.459, "c": 13.217}, "sites": [["Ti", "4e", 0, 0, 0.2451], ["Ti", "8g", 0, 0.5, 0.117], ["Mo", "2a", 0, 0, 0], ["Pd", "2b", 0, 0, 0.5]], "relaxed_in": "r²SCAN", "starting_structure": "a calculated one from the Alexandria database"}, "values": {"plasma_frequency_eV": 2.89, "rms_fermi_velocity_1e5_m_per_s": 2.08, "resistivity_times_mean_free_path_1e-16_ohm_m2": 13.4, "lowest_plasma_frequency_eV": 2.22, "highest_plasma_frequency_eV": 3.17, "resistivity_times_mean_free_path_along_best_axis_1e-16_ohm_m2": 11.3, "resistivity_times_mean_free_path_along_worst_axis_1e-16_ohm_m2": 21.4}, "ground_state": {"method": "r²SCAN", "program": "dft", "energy_above_hull_meV_per_atom": 56, "magnetic_order": "antiferromagnetic"}, "notes_on_the_results": {"notes": ["The plasma frequency is 3.17 eV in the ab plane and 2.22 along c, with a root mean square of 2.89. On their own k-mesh, these sums have 1.21 states per eV and atom at the Fermi level.", "The resistivity times λ is 11.3 × 10⁻¹⁶ Ω m² in the ab plane and 21.4 along c, with a harmonic mean of 13.4."]}, "run_times": {"this_property": ["r²SCAN single point with band energies, 5 runs (8 atoms, 800 k-points, spin-polarised): from 24 s to 89 s (both of those: bands at 320 k-points) on 16 vCPUs, summing to 4.3 min.", "BoltzTraP2, band interpolation and Boltzmann transport, 3 runs (8 atoms, 16 bands): from 5 s (65 irreducible k-points) to 6 s (387 irreducible k-points) on 4 vCPUs (AMD EPYC), summing to 16 s.", "Together these used 70 vCPU-minutes."]}}